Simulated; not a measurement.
{"formula": "Cr2N", "space_group": "P-31m", "property": "relaxed structure and ground state", "method": {"name": "vdW-DF3-opt2", "program": "VASP 6.6.1", "in_general": "The crystal is relaxed with density functional theory in VASP, a plane-wave PAW code, using vdW-DF3-opt2, a nonlocal van der Waals functional, with spin. DFT starts from a learned potential's guess (PET-MAD or PET-OMat) where that lies near the starting structure, and from the starting structure too where the guess goes far. A few collinear magnetic orders are tried wherever a moment survives, and the relaxation keeps the starting symmetry unless such an order lowers it. All this is at 0 K, for perfectly ordered crystals, without zero-point energy, spin–orbit coupling or a Hubbard U. VASP gives the energies, forces and stresses, and our own optimiser moves the atoms and the cell, with the stress corrected for the finite cutoff."}, "notes": ["This is the lowest state found from 19 collinear starts."], "values": {"volume_Å3_per_atom": 9.49, "density_g_per_cm3": 6.88, "formation_energy_eV_per_atom": -0.527, "band_gap_eV": 0.0, "magnetic_order": "none"}, "structure": {"cell": {"a": 4.751, "c": 4.372}, "sites": [["Cr", "6k", 0.3259, 0, 0.2533], ["N", "1a", 0, 0, 0], ["N", "2d", "1/3", "2/3", 0.5]], "relaxed_in": "vdW-DF3-opt2", "starting_structure": "a measured one from the Crystallography Open Database", "before_relaxation": {"space_group": "P-31m", "cell": {"a": 4.811, "c": 4.477}, "sites": [["Cr", "6k", 0.333, 0, 0.2491], ["N", "1a", 0, 0, 0], ["N", "2d", "1/3", "2/3", 0.5]]}}, "measured": ["Measured at an unlisted temperature: a = 4.811 Å and c = 4.477 Å (Cabana et al., Inorganic Chemistry, 2004; COD 4311894). The relaxed volume is 4.8% smaller. In the measured cell, the relaxed fractional coordinates put every atom within 0.04 Å of its measured place."], "notes_on_the_results": {"notes": ["Relaxed Cr₂N: space group P-31m, 9 atoms in the primitive cell, 9.49 Å³ per atom, 6.88 g/cm³", "Neighbours: Cr has 3 N (1 at 1.90 and 2 at 1.93 Å) and 12 Cr at 2.66 to 2.77 Å. N1 has 6 Cr at 1.90 Å [NCr₆ octahedron]. N2 has 6 Cr at 1.93 Å [NCr₆ octahedron].", "Formation energy: −0.527 eV per atom, from antiferromagnetic bcc Cr (space group Im-3m) and N₂ molecules.", "Magnetism: no moments.", "Band gap (vdW-DF3-opt2): none, so it is a metal. The density of states at the Fermi level, averaged over about 0.1 eV, is 1.01 per eV per atom."]}, "run_times": {"this_calculation": ["VASP, vdW-DF3-opt2 single point, 20 runs (9 atoms): from 39 s (7×7×7 k-mesh, light settings) to 5.5 min (7×7×7 k-mesh, spin-polarised, light settings) on 16 vCPUs, summing to 53 min.", "VASP, vdW-DF3-opt2 single point, 8 runs (18 atoms, spin-polarised): from 4.9 min (196 k-points, light settings) to 27 min (324 k-points) on 32 vCPUs, summing to 84 min.", "The learned potential PET-OMat, finite-difference Hessian to precondition DFT's relaxation, 7 runs: from 8 s to 13 s (both of those: 9 atoms) on 4 vCPUs, summing to 67 s.", "VASP, vdW-DF3-opt2 relaxation, 3 runs (9 atoms): from 4.8 min (648 k-points, 3 steps) to 6.7 min (7×7×7 k-mesh, 7 steps) on 16 vCPUs, summing to 18 min.", "VASP, vdW-DF3-opt2 relaxation, 4 runs (18 atoms, spin-polarised): from 25 min (144 k-points, 8 steps) to 43 min (120 k-points, 6 steps) on 32 vCPUs, summing to 2.1 h.", "VASP, vdW-DF3-opt2 single point with band energies (9 atoms, 576 k-points, bands at 176 k-points): 2.2 min on 16 vCPUs (AMD EPYC).", "Together these used 131 vCPU-hours."]}}